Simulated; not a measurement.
{"formula": "Ca2Ag2IrO6", "space_group": "C2/m", "property": "Mössbauer parameters", "of": {"nucleus": "193Ir"}, "method": {"name": "r²SCAN", "program": "dft", "known_error": "These runs use the DFT code's usual PAW data, as the ground state did."}, "notes": ["The hyperfine field rests on the calculated magnetic order, leaves out its orbital and dipolar parts, which can be as large, and isn't given as a value. It has hardly been tested at this nucleus, and may be several times off.", "Spin–orbit coupling is left out, which can move the gradients at and beside Ir. In our tests it moved some heavy elements' by next to nothing, and Bi's in Bi₂Se₃ by over half.", "The gradients are those of the magnetic state, whose order, uneven filling of the orbitals or slight distortion can give a site a gradient or an asymmetry that the structure's symmetry forbids.", "The gradient at Ir depends on how its open d shell is filled, which spin–orbit coupling, left out here, can change. In our tests on four salts of Fe with nearly degenerate d orbitals, the splittings were mostly 1.6 to 3 times too large.", "The remaining notes are on the crystal's structure and ground state.", "The magnetic orders were compared without spin–orbit coupling, which is strong on Ir, and can change which is lowest.", "r²SCAN can choose the wrong magnetic order, or give one to a crystal that really has none."], "caution": "The crystal's structure or ground state is in some doubt; see the notes after the results.", "structure": {"cell": {"a": 5.746, "b": 10.022, "c": 6.212, "beta": 95.69}, "sites": [["Ag", "4g", 0, 0.1476, 0], ["Ca", "4h", 0, 0.3352, 0.5], ["Ir", "2c", 0, 0, 0.5], ["O", "4i", 0.2952, 0, 0.6652], ["O", "8j", 0.121, 0.1441, 0.3259]], "relaxed_in": "r²SCAN", "starting_structure": "a calculated one from the Alexandria database"}, "values": {"sites": {"Ir": {"isomer_shift_mm_per_s": 0.72, "quadrupole_splitting_mm_per_s": -4.49, "Vzz_1e21_V_per_m2": -28.9, "asymmetry": 0.21, "Vzz_axis": "towards a neighbouring O", "contact_hyperfine_field_T": null}}}, "ground_state": {"method": "r²SCAN", "program": "dft", "energy_above_hull_meV_per_atom": 70, "magnetic_order": "antiferromagnetic"}, "notes_on_the_results": {"notes": ["The parameters are for atoms at rest. Velocities are for the γ ray of 73 keV. The splitting has the sign of eQVzz, for the ground level's tabulated quadrupole moment Q of +751 mb (Stone, IAEA, INDC(NDS)-0833, 2021).", "At Ir the calculation gives a contact hyperfine field of size 85.1 T.", "By Löwdin's projections in the DFT code, Ir's d orbitals hold 6.56 electrons, and dxy + dx²−y² − (dxz + dyz)/2 − dz² is −0.01, with z along the axis of Vzz. These counts move charge from anions to cations, so they compare only between sites with like neighbours, and to about 0.03 electron. A positive imbalance makes Vzz more positive, but uneven p orbitals, which aren't counted, often outweigh it.", "The isomer shift is against Ir metal, from the density at the nucleus by a straight line that is fitted to the measured shifts of 7 sites. So few sites make the known error itself unsure, and five of them are complex ions, which we calculated in salts of our own choice.", "The remaining notes are on the crystal's structure and ground state.", "Without a U, the gap in r²SCAN of a compound with moments on an open d shell can be several times too narrow."]}, "run_times": {"this_property": ["r²SCAN single point with electric field gradients (22 atoms, 288 k-points, spin-polarised): 76 s on 16 vCPUs (Intel Xeon).", "r²SCAN single point (22 atoms, 288 k-points, spin-polarised): 90 s on 16 vCPUs (AMD EPYC).", "Together these used 44 vCPU-minutes."]}}